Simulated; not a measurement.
{"property": "migration barrier of a dopant or an impurity", "host": "SiGe", "host_structure": "ordered zinc-blende", "guest": "Br", "defect": "interstitial Br", "charge": 1, "unpaired_electrons": 0, "choice_of_charge": "A rough first look in r²SCAN tried the charges +1 and −1. This one was taken as the lowest of those over part of the gap. It needn't be the stable one at a given Fermi level.", "definition": "The highest point of the lowest path that was found on which the guest can travel without end in at least one direction, counted from the defect's lowest form (a form is a relaxed local minimum), at a fixed charge and spin. As for diffusion in equilibrium, the path needn't pass through that form, though a guest that starts there has to get out of it first. The guest may take a host atom's site while that atom stays beside it (within 3.3 Å for the lowest form, unless the path has a lower one, and about 4.7 Å on the way, or 0.3 Å more in the larger cell). It leaves out the energy to form the defect, and any trapping at others.", "method": "Plane-wave PAW DFT in our DFT code, on the host's r²SCAN lattice, with the supercell fixed and all atoms free. Forms were relaxed from many starts and joined by climbing-image elastic bands, in r²SCAN at 420 eV, in 64 sites with 2×2×2 k-points. The search then went on from its low forms and hops in 216 sites with one mean-value k-point. In all it took 82 relaxations and 98 bands in r²SCAN. r²SCAN's barrier is from single points on the deciding structures, at 520 eV with 2×2×2 k-points. HSE06's adds to each of those the change from r²SCAN to HSE06 in the 64-site cell, where both relaxed the forms and the bands. HSE06 had no search of its own. The barrier has no spin polarisation. Single points at 420 eV, with the searches' k-points, then tested the lowest form and the highest saddle against r²SCAN's triplet and, if that lay under 2.5 eV above, against a start with opposite spins. Warnings about magnetism can come from those. A charged cell has a uniform background, and no correction, which would nearly cancel in a barrier. There is no zero-point, thermal, spin–orbit or added dispersion term.", "known_errors": "Against measured barriers of interstitials, r²SCAN missed 13 in covalent semiconductors, mostly silicon, by 0.11 eV on average (at worst 0.75 too low); 5 of H, Li and He in TiO₂, SnO₂ and In₂O₃ by 0.42 eV on average (at worst 1.15 too low); and 10 loosely measured ones, most in nitrides, by 0.43 eV on average (at worst 1.15 too low). HSE06 did about as well. None was of a halogen or in HfO₂, ZrO₂ or Al₂O₃, and a measured barrier can include trapping or be along a harder direction. The search can miss a lower form or path. A second one, with other random starts and twice the effort, moved 3 of 97 barriers by over 0.1 eV. VASP, on the same structures, came within 0.02 eV of 18 r²SCAN barriers of closed-shell defects in hosts with a gap, on average, and 0.11 at worst.", "doubts": ["Some of these results are doubtful; see the notes after them."], "migration_barrier_eV": {"r2SCAN": 1.81, "HSE06": 1.95}, "r2SCAN_barrier_is_for_travel": "in all three dimensions", "directions": {"about": "These are r²SCAN's as relaxed, and those by extent count from form A. Directions and planes are in the conventional cell, and stand for their equivalents, which together may span more dimensions than one path does. All but the lowest had a lighter search, and so are upper bounds.", "r2SCAN_barriers_by_extent_of_travel_eV": {"in all three dimensions": 1.81}}, "path": {"about": "Structures and energies here are r²SCAN's as relaxed, before the final single points, and energies count from form A. A letter stands for all of a form's copies by symmetry, and a hop may be taken either way. Up to five of the lowest forms are listed, with those on the path. Other atoms than those named may lie well off their sites. A hop's end can differ from its form's energy, since with few k-points the copies do, and since nearly alike structures count as one form.", "forms": {"A": {"r2SCAN_energy_eV": 0.0, "is": "Br between the sites. Nearest to the guest are 1 Si at 2.26 Å and 1 Ge at 2.37 Å."}, "B": {"r2SCAN_energy_eV": 0.16, "is": "Br between the sites. Nearest to the guest are 1 Si at 2.26 Å and 1 Ge at 2.37 Å."}, "C": {"r2SCAN_energy_eV": 1.85, "is": "Br 0.9 Å from a site of Ge, with a displaced Ge atom 3.1 Å from it. Nearest to the guest are 2 Si at 2.41 Å."}, "D": {"r2SCAN_energy_eV": 2.0, "is": "Br between the sites, with a displaced Si atom 3.2 Å from it. Nearest to the guest are 1 Ge at 2.37 Å, 1 Ge at 2.65 Å and 1 Ge at 2.95 Å."}, "E": {"r2SCAN_energy_eV": 2.64, "is": "Br between the sites. Nearest to the guest are 4 Si at 2.51 to 2.53 Å and 6 Ge at 2.88 to 2.91 Å."}}, "hops": [{"hop": 1, "between": ["B", "B"], "largest_moves": "Ge by 1.5 Å and Br by 1.1 Å", "r2SCAN_energies_along_it_eV": [0.16, 0.43, 1.33, 1.81, 1.22, 0.15, 0.02], "is_the_highest": true}, {"hop": 2, "between": ["A", "A"], "largest_moves": "Si by 1.4 Å and Br by 1.0 Å", "r2SCAN_energies_along_it_eV": [0.03, 0.04, 0.91, 1.77, 1.04, 0.39, 0.16]}, {"hop": 3, "between": ["A", "A"], "largest_moves": "Br by 0.8 Å", "r2SCAN_energies_along_it_eV": [0.03, 0.03, 0.04, 0.03, 0.03]}, {"hop": 4, "between": ["A", "A"], "largest_moves": "Br by 1.0 Å", "r2SCAN_energies_along_it_eV": [0.03, 0.03, 0.02, 0.01, 0.0]}], "a_sequence_of_hops_that_repeats": [1, 2, 3, 4], "at_the_highest_saddle": "Nearest to the guest are 1 Si at 2.36 Å, 1 Ge at 2.39 Å and 1 Si at 2.59 Å."}, "other_spins_with_energies_over_this_lowest_form": [{"unpaired_electrons": 2, "lowest_form_eV": {"r2SCAN_in_the_smaller_cell": 1.06}, "top_of_its_path_eV": {"r2SCAN_in_the_smaller_cell": 1.66}}], "r2SCAN_as_relaxed_by_sites_in_the_supercell_eV": {"64": 1.75, "216": 1.81, "64, for the larger cell's form and saddle": 1.76}, "structures": {"about": "The cells are the host's r²SCAN ones. The atoms are those within 4.5 Å of the guest, in Å from it, as r²SCAN relaxed them. The saddle needn't lie beside the lowest form.", "space_group": "F-43m (216)", "conventional_cell_ang": [[5.545, 0.0, 0.0], [0.0, 5.545, 0.0], [0.0, 0.0, 5.545]], "supercell_ang": [[0.0, 0.0, 16.635], [16.635, 0.0, 0.0], [0.0, 16.635, 0.0]], "lowest_form": ["Br 0.00 0.00 0.00", "Si -1.85 -0.59 -1.17", "Ge 0.55 1.89 1.33", "Ge -0.01 -1.75 -2.30", "Si 1.67 -0.01 2.37", "Si 1.42 -2.87 -0.67", "Ge 2.83 -1.45 0.77", "Si 1.59 2.86 -0.59", "Ge -2.89 -1.62 0.71", "Ge 2.79 1.28 -1.98", "Si 1.40 -0.11 -3.41", "Si -1.32 -2.83 2.09", "Ge -2.82 1.32 -2.14", "Ge 0.07 -1.43 3.51", "Si -1.38 2.80 2.27", "Si 4.23 -0.09 -0.62", "Ge 0.05 -4.26 0.73"], "highest_saddle": ["Br 0.00 0.00 0.00", "Si 0.49 -1.73 1.53", "Ge -2.38 -0.23 0.00", "Si 0.03 1.72 -1.94", "Ge 1.56 0.07 2.68", "Ge 1.37 2.93 -0.33", "Ge 1.52 -2.87 -0.29", "Si 2.74 1.48 1.08", "Ge 1.35 0.11 -3.13", "Si 2.73 -1.29 -1.68", "Si -3.05 1.66 1.17", "Si -3.03 -1.39 -1.90", "Ge -1.51 -2.62 2.41", "Ge -1.41 2.85 2.44", "Si -0.04 1.45 3.85", "Ge 4.12 0.10 -0.31", "Ge -1.40 -2.67 -3.09", "Si -0.05 4.27 1.05", "Si -0.04 -4.07 -1.67"]}, "notes_on_the_results": {"doubts": ["At the highest saddle the closed shell isn't the lowest electronic state. With opposite spins free to part, and no net moment, a single point is lower in r²SCAN by 0.06 eV; in HSE06, on r²SCAN's structure in the smaller cell, by 0.17 eV; in HSE06, at its own highest saddle in the smaller cell, by 0.13 eV. The barrier as calculated is the closed shell's, and so may be too high, though another hop, which wasn't tested, could limit its fall."]}, "warnings_in_any_run_including_those_set_aside": {"cutoff_below_recommended": "The cutoff of 420 eV is below the recommended 500 eV.", "lost_moment": "An atom or the cell lost its initial magnetic moment.", "changed_spin": "The magnetic moment of an atom or the cell changed by 0.1 Bohr magnetons between two SCF runs.", "neb_electronic_states": "The barrier may be based on energies from two different electronic states.", "neb_end_point": "The last end point has a residual force of 0.0777 eV/Å, so the barrier from this end point is underestimated.", "gap_may_close": "At the first end point and image 6 and image 7 and the last end point: The band gap may be spurious or overestimated because this calculation uses exact exchange with too few k-points."}, "run_times": ["a first look at one charge, with several r²SCAN relaxations side by side, in our DFT code (65 atoms): 388 s on 16 vCPUs (AMD EPYC).", "a stretch of the search, which is many r²SCAN relaxations and elastic bands, in our DFT code, 9 runs (65 to 217 atoms): 1,316 to 6,788 s each on 16 vCPUs (AMD EPYC).", "r²SCAN single point, in our DFT code, 6 runs (65 atoms): 22 to 51 s each on 16 vCPUs (AMD EPYC).", "r²SCAN single point, at the higher cutoff and on the finer mesh, in our DFT code, 9 runs (217 atoms): 295 to 702 s each on 16 vCPUs (AMD EPYC).", "relaxations in r²SCAN and then in HSE06, in our DFT code, 4 runs (65 atoms): 214 to 714 s each on 16 vCPUs (AMD EPYC).", "elastic bands in r²SCAN and then in HSE06, with their ends' relaxations, in our DFT code, 2 runs (65 atoms): 1,103 to 1,334 s each on 16 vCPUs (AMD EPYC).", "HSE06 single point, in our DFT code, 2 runs (65 atoms): 166 to 302 s each on 16 vCPUs (AMD EPYC).", "r²SCAN single points that test a closed shell against spin-polarised states, in our DFT code (217 atoms): 763 s on 16 vCPUs (AMD EPYC).", "r²SCAN and HSE06 single points that test a closed shell against spin-polarised states, in our DFT code, 2 runs (65 atoms): 815 to 1,067 s each on 16 vCPUs (AMD EPYC).", "a stretch of the search, which is many r²SCAN relaxations and elastic bands, in our DFT code, 2 runs (217 atoms): 4,410 to 6,121 s each on 32 vCPUs (AMD EPYC).", "elastic bands in r²SCAN and then in HSE06, with their ends' relaxations, in our DFT code, 3 runs (65 atoms): 2,106 to 2,605 s each on 32 vCPUs (AMD EPYC)."]}